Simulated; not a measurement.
{"fragment": "AlH(N(CH3)3)", "formula": "AlC3H10N", "face": "Rh(111)", "about": "Part of a network of reactions for the thermal atomic layer deposition of Rh on itself. The slab was cut from the crystal at rev-vdW-DF2's lattice (a = 3.811 Å), and is 6.6 Å thick, with its lowest 50% of atoms held. In rev-vdW-DF2's tests of this slab with Cl, CO and an adatom, a finer k-mesh than the energies' moved an energy of adsorption by up to 0.01 eV (0.6%), a wider cell (where the site was the same) by 0.04 eV (2.1%), and more held layers by 0.06 eV (3.0%), where the percentages are of those energies' mean size. The clean slab has no moment in rev-vdW-DF2, but r²SCAN+rVV10 has a magnetic state that is 3 meV an atom lower, which isn't used.", "method": "Plane-wave PAW DFT. rev-vdW-DF2 made the structures and vibrations, from starts that learned potentials proposed, and r²SCAN+rVV10, optB88-vdW and RPBE are single points on those structures. optB88-vdW is close kin to rev-vdW-DF2, so their agreement shows little, and RPBE has no dispersion, so it binds large fragments too weakly. A star marks what is adsorbed. Each fragment is alone in its cell on a clean face, where a film that grows is crowded and rough. Energies are electronic, with no zero-point energy unless they say so. The slab is Rh64, with its lowest 32 atoms held, in a cell of 1.01 nm² by 25 Å, with a dipole correction. Its k-mesh is 2×2 shifted for structures and 3×3 shifted for energies, which are extrapolated from a Gaussian smearing of 0.2 eV. Each energy had a search for lower electronic states. rev-vdW-DF2's also tested for a magnet, and the other methods have spin only where it found one. Free molecules and solids were relaxed in rev-vdW-DF2 too, in cells and meshes of their own, and each method has one cutoff for them and the slab. Atoms count as bonded within 1.22 times the sum of their covalent radii plus 0.1 Å, and hollows of different stacking aren't told apart. Wavenumbers are with the slab held still, so by the reduced mass the stretch of a bond to one of its atoms is too low, by up to about half where that atom is much the lighter.", "search": "The learned potential PET-MAD relaxed 112 starts, which were made by docking it at random sites. It then tried 96 changes to the lowest. Another learned potential relaxed 144 more starts. DFT relaxed 4 of the proposed structures.", "known_errors": ["Against 9 binding energies of H, O and small molecules on Ru, Rh and Ir, derived from measurements, the mean absolute error was 0.33 eV (29% of the mean size) in rev-vdW-DF2, 0.49 (43%) in r²SCAN+rVV10, 0.33 (29%) in optB88-vdW and 0.29 (25%) in RPBE. In rev-vdW-DF2, all of them were too strong. RPBE's error is mostly that of NH₃ and two alkanes, which it binds too weakly or not at all. In rev-vdW-DF2, 7 differences between them of over 0.2 eV (0.61 on average) were 25% off, and 100% had the right sign. So rev-vdW-DF2 missed our pass mark (0.2 eV and 25%, with differences under 50% off and 85% right in sign). Trends between faces are barely tested. No measured case had a halogen, a precursor or a large ligand, or was on Mo or a compound.", "In all 26 whole reactions that were checked against tabulated enthalpies (of metal halides, carbonyls and RuO₄), all four methods put the way from the gaseous precursor to the film too far uphill, by a mean 1.6 to 1.9 eV a molecule (47% to 57% of the mean size). Their spread doesn't show this error, and how it's shared among the steps is unknown.", "A random 75 early fragments were searched again, about three times as hard and from another seed. In rev-vdW-DF2 that found a state over 0.1 eV lower (3% of a mean formation energy) in 6 of them, by at most 0.8 eV. The larger ones among them had had about 50 to 65 starts on PET-MAD, where later ones have 112."], "first_starts_that_became_something_else_on_PET-MAD": {"Al(N(CH3)3)* + H*": 21}, "formation_energy_eV": {"reaction": "Al(solid) + 3 CH4(g) + NH3(g) → AlH(N(CH3)3)* + 2.5 H2(g)", "rev-vdW-DF2": -0.54, "r²SCAN+rVV10": -0.57, "optB88-vdW": -0.65, "RPBE": 1.12, "range": "1.77 eV, 246% of their mean size (0.11 eV without RPBE)", "signs": "differ, but only by RPBE's"}, "in_rev-vdW-DF2": {"bonded": "Al to 3 Rh; H to 1 Rh", "bonds_to_the_slab_Å": {"Al1–Rh(s)": [2.36, 2.37, 2.38], "H15–Rh(s)": [1.64]}, "own_bonds_Å": {"Al1–N6": 2.0, "C2–N6": 1.49, "N6–C7": 1.49, "N6–C11": 1.49, "Al1–H15": 1.99}, "bader_charge_e": 1.62, "bader_charges_e": {"Al1": 1.95, "C2": 0.28, "N6": -1.17, "C7": 0.28, "C11": 0.27}, "work_function_eV": {"clean": 5.43, "with_it": 3.05}, "d_band_centre_of_the_bonded_atoms_when_clean_eV": -1.77, "largest_move_of_a_slab_atom_Å": 0.15, "wavenumbers_cm-1": "34 49 53 145 149 156 230 248 262 277 280 339 405 407 410 545 586 793 975 979 1038 1083 1084 1224 1226 1227 1394 1395 1424 1431 1433 1434 1452 1454 1462 1741 2930 2932 2936 3014 3014 3015 3035 3039 3041", "structure_Å": "Al1 0.00 0.00 1.75; C2 1.26 0.46 4.27; H3 2.14 0.01 3.80; H4 1.23 1.53 4.01; H5 1.30 0.34 5.36; N6 0.03 -0.20 3.74; C7 -1.19 0.43 4.31; H8 -1.21 0.30 5.40; H9 -2.08 -0.04 3.86; H10 -1.20 1.50 4.06; C11 0.06 -1.65 4.04; H12 0.94 -2.11 3.58; H13 0.08 -1.80 5.14; H14 -0.84 -2.13 3.61; H15 -0.04 1.99 1.74; Rh(s) -1.45 -0.73 0.02; Rh(s) -0.01 1.73 0.12; Rh(s) 1.43 -0.74 0.02"}, "run_times": ["a search for a fragment's poses with the learned potential PET-MAD (79 atoms): 497 s on 16 vCPUs (AMD EPYC).", "relaxations with a learned potential, and not DFT (79 atoms): 41 s on one shared H100.", "rev-vdW-DF2 relaxation of a slab, 5 runs (64 to 79 atoms): 27 to 322 s each on 16 vCPUs (AMD EPYC, Intel Xeon).", "rev-vdW-DF2 single point on a slab, with a search for lower electronic states, 3 runs (64 to 79 atoms): 18 to 344 s each on 16 vCPUs (AMD EPYC).", "r²SCAN+rVV10 single point on a slab, with a search for lower electronic states, 2 runs (64 to 79 atoms): 101 to 165 s each on 16 vCPUs (AMD EPYC).", "optB88-vdW single point on a slab, with a search for lower electronic states, 2 runs (64 to 79 atoms): 40 to 148 s each on 16 vCPUs (AMD EPYC, Intel Xeon).", "RPBE single point on a slab, with a search for lower electronic states, 2 runs (64 to 79 atoms): 29 to 61 s each on 16 vCPUs (AMD EPYC, Intel Xeon).", "rev-vdW-DF2 force constants of an adsorbate by finite differences in the DFT code, 3 runs (79 atoms): 918 to 1,250 s each on 16 vCPUs (Intel Xeon)."]}